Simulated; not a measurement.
{"formula": "ScCr2S4", "space_group": "Imma", "property": "magnetic ground state among collinear orders", "method": {"name": "r²SCAN", "program": "dft", "known_error": "On metals of V to Ni other than oxides and halides in our tests, it told rightly whether a magnet has a net moment or is an antiferromagnet in 82 of 96, made strong magnets' net moments 14% too large on average, and gave moments to 13 of 22 that have no magnetic order. Its competing phases and elements may have used any of our builds. Put on one zero, their energies agreed within 0.13 meV per atom in nine of ten, but about one magnetic run in fifty ended in another state."}, "notes": ["The moments are spins alone, and a site's is that within a sphere whose radius is about 0.4 of its atom's shortest bond.", "A label such as Cr1 counts that element's sites, in the structure's order.", "The polarisation is averaged over about 0.1 eV.", "Without a U, r²SCAN can turn an insulating sulfide or selenide with moments into a metal, as r²SCAN did GaV₄S₈ in our tests, though most such metals had no gap in HSE06 either.", "r²SCAN can give a metal moments that are too large, or that the real one lacks, and can choose the wrong order."], "caution": "Some of these results are doubtful; see the notes after them.", "values": {"magnetic_order": "ferromagnetic", "kind_of_order_is_decided_in_this_method": false, "net_moment_μB_per_formula_unit": 7.0, "magnetisation_T": 0.63, "site_moments_μB": {"Sc": 0.12, "Cr1": 3.18, "Cr2": 2.98, "S1": -0.06, "S2": -0.06}, "spin_polarisation_at_fermi_level_percent": 100, "whole_band_gap_of_the_insulating_spin_eV": 1.68, "list_of_orders": [{"order": "parallel spins", "energy_meV_per_magnetic_atom": 0}, {"order": "spins opposed in half of the Cr1–Cr2 pairs at 3.50 Å, none of the Cr2–Cr2 pairs at 3.65 Å and all of the Cr1–Cr1 pairs at 5.66 Å", "energy_meV_per_magnetic_atom": 7.6}, {"order": "spins opposed in all of the Cr1–Cr2 pairs at 3.50 Å, none of the Cr2–Cr2 pairs at 3.65 Å and none of the Cr1–Cr1 pairs at 5.66 Å", "energy_meV_per_magnetic_atom": 15.0}]}, "structure": {"cell": {"a": 7.295, "b": 8.216, "c": 8.662}, "sites": [["Sc", "4e", 0, 0.25, 0.7191], ["Cr", "4a", 0, 0, 0], ["Cr", "4c", 0.25, 0.25, 0.25], ["S", "8h", 0, 0.0589, 0.2673], ["S", "8i", 0.2203, 0.25, 0.9596]], "relaxed_in": "r²SCAN", "starting_structure": "a calculated one from the Alexandria database"}, "ground_state": {"method": "r²SCAN", "program": "dft", "energy_above_hull_meV_per_atom": 67}, "notes_on_the_results": {"notes": ["By their coarse meshes of k-points, the list's energies can be several meV off.", "The magnetic order is undecided, since the lowest states are too close to rank with confidence. One of them has opposed spins and no net moment, and the values are for another.", "This is the lowest state found from 12 collinear starts. The list's distances and energies, per Cr, are from rougher runs with fewer k-points, on the structure relaxed from parallel spins. With the two compared states relaxed and with the full k-points, the best other state lies within 0.1 meV per Cr of it. The list leaves out further states, from +15.7 up.", "It is a half-metal, with its gap in the minority spin."]}}